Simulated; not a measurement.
{"formula": "Hg2AsCl2", "space_group": "C2/m", "property": "effective masses", "method": {"name": "r²SCAN+rVV10 without spin–orbit coupling or phonons, as the bare bands' conductivity masses, averaged over each edge's carriers at 300 K", "program": "The DFT code and BoltzTraP2 26.3.1", "known_error": "In our tests against HSE06 with spin–orbit coupling, r²SCAN's mean masses were 8% off for the electrons of 12 semiconductors and 13% off for the holes of nine, which were mostly too light."}, "notes": ["A carrier's mass is the harmonic mean over directions.", "The distance to the next band is the least at one k-point, among the states within 0.1 eV of the edge.", "Coordinates of k are in the reciprocal axes of the conventional cell.", "The remaining notes are on the crystal's structure and ground state.", "A measured crystal that otherwise matches it is reported with a distortion to a lower symmetry, which the calculated one lacks.", "The gap in r²SCAN+rVV10 is typically 20 to 30% too narrow, by our tests."], "values": {"electron_mass_mₑ": 0.3, "electron_masses_by_direction_mₑ": {"at 10° from c": 0.26, "along b": 0.29, "at 10° from the normal to the bc plane": 0.36}, "electron_density_of_states_mass_mₑ": 0.46, "effective_density_of_conduction_states_at_300_K_per_cm3": 7.9e+18, "conduction_bottom_at": "near k = (0.36, 0, −0.01)", "distance_to_the_next_conduction_band_eV": 1.35, "hole_mass_mₑ": 1.2, "hole_masses_by_direction_mₑ": {"at 7° from a": 0.67, "along b": 1.2, "at 7° from the normal to the ab plane": 4.8}, "hole_density_of_states_mass_mₑ": 1.7, "effective_density_of_valence_states_at_300_K_per_cm3": 5.4e+19, "valence_top_at": "zone-boundary point k = (1, 0, −0.5)", "distance_to_the_next_valence_band_eV": 0.2}, "structure": {"cell": {"a": 8.849, "b": 8.204, "c": 7.829, "beta": 117.08}, "sites": [["Hg", "4e", 0.25, 0.25, 0], ["Hg", "4i", 0.2073, 0, 0.4429], ["As", "4i", 0.1507, 0, 0.1004], ["Cl", "4h", 0, 0.2255, 0.5], ["Cl", "4i", 0.3916, 0, 0.7853]], "relaxed_in": "r²SCAN+rVV10", "starting_structure": "a calculated one from the Alexandria database"}, "ground_state": {"method": "r²SCAN+rVV10", "program": "dft", "energy_above_hull_meV_per_atom": 0, "magnetic_order": "none"}, "run_times": {"this_property": ["r²SCAN+rVV10 single point with band energies, 5 runs (10 atoms, 45 k-points): from 7 s (bands at 69 k-points) to 30 s (bands at 320 k-points) on 16 vCPUs (Intel Xeon), summing to 1.7 min.", "r²SCAN+rVV10 single point with band energies (10 atoms, 45 k-points, bands at 1 k-point): 7 s on 4 vCPUs (Intel Xeon).", "BoltzTraP2, band interpolation and Boltzmann transport (10 atoms, 4 bands, 575 irreducible k-points): 8 s on 4 vCPUs (AMD EPYC).", "Together these used 28 vCPU-minutes."]}}